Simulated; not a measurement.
{"formula": "FeNi14Ru", "space_group": "Amm2", "property": "Bader charges", "method": {"name": "r²SCAN, with Bader's analysis of the density", "program": "our DFT code", "known_error": "In our tests on over 100 crystals, our DFT code's and VASP's mean charges of an element differed by 0.01 e in the median, and by about 0.3 e at most, in perchlorates, where our DFT code's match a calculation with all the electrons."}, "notes": ["Sites are numbered by element in the order of the structure's list, and are given only where an element's atoms differ by 0.05 e or more.", "A Bader charge is not an oxidation state: in a salt it's usually smaller, and in an alloy it also counts how the atoms share the space.", "Our own script averages the atoms' charges, and gives any maximum of the density on a bond between two like atoms of a non-metal or metalloid to those atoms.", "Electrons between the atoms, as in an electride, count as an atom's unless the density has a maximum there.", "The remaining notes are on the crystal's structure and ground state.", "r²SCAN puts the magnetic metals Cr, Fe and Co too low in energy beside many of their compounds, so one that has been made can seem unstable, most of all where that element is among its competing phases.", "r²SCAN can give a metal moments that are too large, or that the real one lacks, and can choose the wrong order."], "caution": "The crystal's structure or ground state is in some doubt; see the notes after the results.", "values": {"mean_charges_e": {"Fe": 0.52, "Ni": -0.02, "Ru": -0.23}, "charges_of_unlike_sites_e": {"Ni1": -0.04, "Ni2": 0.01, "Ni3": 0.01, "Ni4": 0.02, "Ni5": -0.08, "Ni6": -0.02, "Ni7": -0.03}, "mean_basin_volumes_Å3": {"Fe": 9.8, "Ni": 10.7, "Ru": 14.1}}, "structure": {"cell": {"a": 8.127, "b": 4.974, "c": 8.624}, "sites": [["Fe", "2a", 0, 0, 0], ["Ni", "2b", 0.5, 0, 0.1682], ["Ni", "2b", 0.5, 0, 0.6678], ["Ni", "4c", 0.2501, 0, 0.8364], ["Ni", "4c", 0.2528, 0, 0.3346], ["Ni", "4d", 0, 0.2483, 0.2492], ["Ni", "4e", 0.5, 0.2502, 0.9166], ["Ni", "8f", 0.2534, 0.2477, 0.0857], ["Ru", "2a", 0, 0, 0.4995]], "relaxed_in": "r²SCAN", "starting_structure": "a calculated one from the Alexandria database"}, "ground_state": {"method": "r²SCAN", "program": "our DFT code", "energy_above_hull_meV_per_atom": 64, "magnetic_order": "ferromagnetic"}, "notes_on_the_results": {"notes": ["The remaining notes are on the crystal's structure and ground state.", "The ground state leaves out spin–orbit coupling, which is strong on Ru, and can change or remove the moments, and with them the order and any gap."]}, "run_times": {"this_property": ["Our DFT code, r²SCAN single point with Bader charges (16 atoms, 1,296 k-points, spin-polarised): 8.1 min on 16 vCPUs (Intel Xeon)."]}}